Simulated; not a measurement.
{"formula": "Ba7SnBi2O2", "space_group": "I4/mmm", "property": "band gap", "method": {"name": "HSE06, without phonons or spin–orbit coupling, but for the values that name the coupling", "program": "dft", "known_error": "In our tests on 27 semiconductors to which it gave under 1 eV, HSE06 missed the measured gap by 0.2 eV on average."}, "notes": ["The change that spin–orbit coupling makes to the gap is from HSE06 made self-consistent with it.", "In our tests on 16 gaps under 4 eV, HSE06 with the coupling was 0.2 eV narrower than measured on average, and it can be 1 eV narrower in an ionic crystal.", "Coordinates of k are in the reciprocal axes of the conventional cell."], "caution": "Some of these results are doubtful; see the notes after them.", "values": {"band_gap_eV": 0.17, "gap_type": "indirect", "valence_top_at": "Γ", "conduction_bottom_at": "zone-boundary point k = (0, 0, 1)", "least_direct_gap_eV": 0.21, "least_direct_gap_at": "zone-boundary point k = (0, 0, 1)", "band_gap_with_spin_orbit_eV": 0.0}, "structure": {"cell": {"a": 5.357, "c": 29.175}, "sites": [["Ba", "2a", 0, 0, 0], ["Ba", "4e", 0, 0, 0.1987], ["Ba", "8g", 0, 0.5, 0.0937], ["Sn", "2b", 0, 0, 0.5], ["Bi", "4e", 0, 0, 0.3204], ["O", "4e", 0, 0, 0.0955]], "relaxed_in": "r²SCAN+rVV10", "starting_structure": "a calculated one from the Alexandria database"}, "ground_state": {"method": "r²SCAN+rVV10", "program": "dft", "energy_above_hull_meV_per_atom": 6, "band_gap_eV": 0.05, "band_gap_with_spin_orbit_eV": 0.0, "magnetic_order": "none"}, "notes_on_the_results": {"notes": ["At their nearest, the two edges' k-points lie 0.22 Å⁻¹ apart.", "With the coupling, any gap is under 0.05 eV."]}, "run_times": {"this_property": ["HSE06 single point with band energies, 18 runs (12 atoms): from 12 s (9 k-points, bands at 1 k-point) to 32 s (49 k-points, bands at 3 k-points) on 16 vCPUs, summing to 6.5 min.", "HSE06+SOC single point with band energies (12 atoms, 25 k-points, bands at 1 k-point): 80 s on 32 vCPUs (AMD EPYC).", "Together these used 2.5 vCPU-hours."]}}